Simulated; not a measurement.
{"formula": "BaGeSe2", "space_group": "Pmc2_1", "property": "electronic permittivity and Born charges", "method": {"name": "HSE06 perturbation theory, with the ions held, on the structure from r²SCAN+rVV10", "program": "dft", "known_error": "In our tests of HSE06 on 19 crystals without moments, the electronic permittivity was typically 2% from the measured one, and at worst 35% too low."}, "notes": ["The indices and the reflectance, at normal incidence, hold well below the gap and above the vibrations, and the polarisability is by Clausius and Mossotti's relation. A single permittivity is a mean over directions, and the single index and the reflectance follow from the mean electronic permittivity. The principal indices are listed lowest first, and the birefringence is their spread.", "Tensors have x along a and y in the plane of a and b, and a Born tensor is that of the atom at its site's listed position, with a row for each direction of the field. An element's sites are numbered in the structure's order.", "The structure's stability wasn't tested in HSE06."], "caution": "Some of these results are doubtful; see the notes after them.", "structure": {"cell": {"a": 4.284, "b": 4.554, "c": 11.793}, "sites": [["Ba", "2a", 0, 0.2101, 0], ["Ge", "2b", 0.5, 0.3822, 0.2296], ["Se", "2a", 0, 0.277, 0.716], ["Se", "2b", 0.5, 0.2936, 0.43]], "relaxed_in": "r²SCAN+rVV10", "starting_structure": "a calculated one from the Open Quantum Materials Database"}, "values": {"electronic_permittivity": 7.97, "refractive_index": 2.82, "principal_refractive_indices": [2.632, 2.66, 3.146], "birefringence": 0.514, "reflectance_below_the_gap": 0.227, "electronic_polarisability_Å3_per_formula_unit": 19.2, "electronic_permittivity_tensor": [[9.9, 0, 0], [0, 7.08, 0], [0, 0, 6.93]], "born_charges_e": [{"site": "Ba", "mean": 2.66, "tensor": [[2.24, 0, 0], [0, 2.74, -0.21], [0, 0.09, 2.98]]}, {"site": "Ge", "mean": 2.18, "tensor": [[3.92, 0, 0], [0, 1.04, -0.79], [0, -0.76, 1.57]]}, {"site": "Se1", "mean": -2.71, "tensor": [[-4.49, 0, 0], [0, -1.89, -0.07], [0, -0.14, -1.74]]}, {"site": "Se2", "mean": -2.13, "tensor": [[-1.67, 0, 0], [0, -1.9, 0.27], [0, 0.27, -2.82]]}]}, "ground_state": {"method": "r²SCAN+rVV10", "program": "dft", "energy_above_hull_meV_per_atom": 82, "magnetic_order": "none"}, "notes_on_the_results": {"notes": ["Those differ slightly, which adds to the error of any difference between the runs, and can by itself fail a check.", "The field's first k-mesh was too coarse, so HSE06's response is from a finer one.", "Where the gap without exact exchange is narrow or closed, as it is here, HSE06's electronic permittivity can be far off.", "The remaining notes are on the crystal's structure and ground state.", "At its size, the gap in r²SCAN+rVV10 is typically 20 to 40% too narrow, by our tests, and can be under half the real one."]}, "run_times": {"this_property": ["HSE06 single point (8 atoms, 40 k-points): 23 s on 16 vCPUs (Intel Xeon).", "HSE06 DFPT permittivity and Born charges with their ground state (8 atoms, 40 k-points): 4.1 h on 32 vCPUs (Intel Xeon).", "r²SCAN DFPT permittivity and Born charges with their ground state (8 atoms, 40 k-points): 2.5 min on 4 vCPUs (Intel Xeon).", "r²SCAN DFPT permittivity and Born charges with their ground state (8 atoms, 100 k-points, 400-point k-mesh for the density and further k-points of its own for the field's response): 80 s on 16 vCPUs (AMD EPYC).", "HSE06 DFPT permittivity and Born charges with their ground state (8 atoms, 128 k-points, further k-points of its own for the field's response): 9.3 min on 32 vCPUs (Intel Xeon).", "Together these used 138 vCPU-hours."]}}